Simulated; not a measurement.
{"formula": "Ba4In3Ga", "space_group": "Pmm2", "property": "plasma frequency and Fermi velocity", "method": {"name": "r²SCAN", "program": "The DFT code and BoltzTraP2 26.3.1", "known_error": "In our tests on 28 metals, its plasma frequencies missed the measured ones by 13% in the median and were mostly too high, most of all in the magnets Fe and FeSn, at 1.7 and 2.6 times the measured."}, "notes": ["BoltzTraP2 interpolated the bands from 2793 irreducible k-points. The sums over the Fermi surface are at 300 K, without spin–orbit coupling. The plasma frequency is Drude's, unscreened. All electrons are taken to have one mean free path λ, which isn't calculated. Correlations that make electrons heavier are left out.", "These are the figures of the magnetic order that is given, and can change much with that order."], "caution": "The crystal's structure or ground state is in some doubt; see the notes after the results.", "values": {"plasma_frequency_eV": 0.95, "rms_fermi_velocity_1e5_m_per_s": 2.08, "resistivity_times_mean_free_path_1e-16_ohm_m2": 123, "lowest_plasma_frequency_eV": 0.71, "highest_plasma_frequency_eV": 1.2, "resistivity_times_mean_free_path_along_best_axis_1e-16_ohm_m2": 77.4, "resistivity_times_mean_free_path_along_worst_axis_1e-16_ohm_m2": 212}, "structure": {"cell": {"a": 4.743, "b": 4.986, "c": 13.552}, "sites": [["Ba", "1a", 0, 0, 0], ["Ba", "1b", 0, 0.5, 0.2773], ["Ba", "1c", 0.5, 0, 0.4951], ["Ba", "1d", 0.5, 0.5, 0.7878], ["In", "1a", 0, 0, 0.7071], ["In", "1b", 0, 0.5, 0.575], ["In", "1c", 0.5, 0, 0.2008], ["Ga", "1d", 0.5, 0.5, 0.0741]], "relaxed_in": "r²SCAN", "starting_structure": "a calculated one from the Alexandria database"}, "ground_state": {"method": "r²SCAN", "program": "dft", "energy_above_hull_meV_per_atom": 41, "magnetic_order": "antiferromagnetic"}, "notes_on_the_results": {"notes": ["The plasma frequency is 1.20 eV along a, 0.89 along b and 0.71 along c, with a root mean square of 0.95. On their own k-mesh, these sums have 0.32 states per eV and atom at the Fermi level.", "The resistivity times λ is 77.4 × 10⁻¹⁶ Ω m² along a, 148 along b and 212 along c, with a harmonic mean of 123.", "The remaining notes are on the crystal's structure and ground state.", "Only some starts reach its moments, and DFT often gives such a metal moments that the real one lacks, so this one's may not be real."]}, "run_times": {"this_property": ["r²SCAN single point with band energies, 15 runs (16 atoms, 144 k-points, spin-polarised): from 70 s (bands at 30 k-points) to 4.8 min (bands at 698 k-points) on 16 vCPUs, summing to 53 min.", "BoltzTraP2, band interpolation and Boltzmann transport, 6 runs (16 atoms): from 2 s (20 bands, 30 irreducible k-points) to 60 s (22 bands, 2,793 irreducible k-points) on 4 vCPUs, summing to 87 s.", "Together these used 14 vCPU-hours."]}}